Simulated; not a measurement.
{"formula": "LaAu2Ga3", "space_group": "P6/mmm", "property": "electric field gradients and quadrupole couplings", "method": {"name": "r²SCAN", "program": "dft", "known_error": "These runs use's own PAW data, which differ from the ground state's."}, "notes": ["The gradients are for atoms at rest. Vzz is the tensor's principal value of largest size. A coupling is the size of eQVzz/h, for the isotope's tabulated quadrupole moment Q (Stone, IAEA, INDC(NDS)-0833, 2021).", "Spin–orbit coupling is left out, which can move the gradients at and beside Au. In our tests it moved some heavy elements' by next to nothing, and Bi's in Bi₂Se₃ by over half."], "caution": "Some of these results are doubtful; see the notes after them.", "structure": {"cell": {"a": 5.6, "c": 4.38}, "sites": [["La", "1a", 0, 0, 0], ["Au", "2c", "1/3", "2/3", 0], ["Ga", "3g", 0.5, 0, 0.5]], "relaxed_in": "r²SCAN", "starting_structure": "a calculated one from the Alexandria database"}, "values": {"sites": {"La": {"Vzz_1e21_V_per_m2": 8.63, "asymmetry": 0.0, "isotope": "139La", "quadrupole_coupling_size_MHz": 43.0, "highest_NQR_line_MHz": 9.21}, "Au": {"Vzz_1e21_V_per_m2": -13.4, "asymmetry": 0.0, "Vzz_axis": "along c", "isotope": "197Au", "quadrupole_coupling_size_MHz": 178, "highest_NQR_line_MHz": 88.8}, "Ga": {"Vzz_1e21_V_per_m2": 3.15, "asymmetry": 0.56, "isotope": "69Ga", "quadrupole_coupling_size_MHz": 13.0, "highest_NQR_line_MHz": 6.85}}}, "ground_state": {"method": "r²SCAN", "program": "dft", "energy_above_hull_meV_per_atom": 104, "magnetic_order": "none"}, "notes_on_the_results": {"notes": ["By Löwdin's projections in the DFT code, Au's d orbitals hold 9.57 electrons, and dxy + dx²−y² − (dxz + dyz)/2 − dz² is +0.05, with z along the axis of Vzz. These counts move charge from anions to cations, so they compare only between sites with like neighbours, and to about 0.03 electron. A positive imbalance makes Vzz more positive, but uneven p orbitals, which aren't counted, often outweigh it.", "The gradient at Au is less sure than the known error says. Those of linear gold(I) were 11 to 38% too small, and those of square-planar gold(III) up to 1.9 mm/s off, most of all where the measured one is near zero.", "At La and Ga, a coarser mesh of k-points may change the gradient by up to a quarter, or by 0.04 × 10²¹ V/m² where it is small."]}, "run_times": {"this_property": ["r²SCAN single point with electric field gradients (6 atoms, 4,275 k-points): 60 s on 4 vCPUs (Intel Xeon).", "r²SCAN single point with electric field gradients on a coarser k-mesh as a check (6 atoms, 2,160 k-points): 50 s on 4 vCPUs (Intel Xeon).", "r²SCAN single point (6 atoms, 891 k-points): 32 s on 4 vCPUs (Intel Xeon).", "Together these used 9.5 vCPU-minutes."]}}